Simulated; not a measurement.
{"material": "monolayer BiOBr on NiSi₂(111)", "family": "contacts to monolayer semiconductors", "design": {"channel": "BiOBr", "contact": "NiSi2", "face": null}, "system": "monolayer BiOBr on NiSi₂(111)", "channel": "BiOBr", "contact": "NiSi₂", "contact_structure": "fluorite", "contact_face": "(111)", "method": "One unstrained sheet on a slab of the contact, relaxed in r²SCAN+rVV10 by our DFT code, with 0.1 eV of Gaussian smearing, from a structure that the learned potential PET-MAD had chosen and relaxed. The Fermi level and the electrostatic potential are from r²SCAN+rVV10 single points in our DFT code. The work of separation is from r²SCAN+rVV10 single points on the whole and its two parts, in our DFT code. The free sheet's HSE06 band edges, from our DFT code, with spin–orbit shifts from HSE06 runs with and without the coupling in our DFT code, are placed by the electrostatic potential at the sheet's innermost atoms. The values are the cells' weighted mean. The check against measurements used spin–orbit shifts from r²SCAN+rVV10 in VASP, and wasn't repeated with the shifts that are used here.", "check_against_measurements": {"summary": "Against published spectra of 18 monolayers on clean conductors (such as those of Bruix et al.), hole barriers were 0.20 eV off (root mean square, and 0.64 at worst), and the change from one channel to another 0.13 eV off, while three monolayer transistors' electron barriers (Xing et al. and Liu et al.) were 0.16 to 0.63 eV under the calculated ones. The change from one contact to another is much less sure: in those spectra it was 0.23 eV off, no better than predicting no change (0.20), and in devices, mostly of thicker flakes that were calculated as one sheet, it was 0.34 eV off against 0.42, a gain that rests on one laboratory's series, with only 5 of 14 large calculated changes measured at half their size or more. One more measured contact gave no result, as its relaxation didn't settle. A later comparison, with one spectrum each of MoSSe, WSSe, PtTe₂, phosphorene, arsenene and PbI₂ (such as that of Sakano et al.), was worse: their hole barriers were 0.38 eV off (0.73 for phosphorene), and a change of channel 0.41 eV, against 0.73 for predicting none. Beyond those, only the dichalcogenides of Mo and W, PtSe₂, InSe and GaSe were compared. The other properties, the metallic compounds and most of the other contacts weren't.", "properties": {"electron barrier": {"bar": "missed, with an error of 0.23 eV in a change of contact in spectra, against 0.20 for predicting no change, though it met the bar in devices and, over all the spectra, for a change of channel", "least_change_taken_as_resolved": "0.45 eV"}, "hole barrier": {"bar": "missed, with an error of 0.23 eV in a change of contact in spectra, against 0.20 for predicting no change, though it met the bar in devices and, over all the spectra, for a change of channel", "least_change_taken_as_resolved": "0.45 eV"}}, "failed": {"a barrier's change between two contacts, against spectra": "an error in a change of 0.23 eV, against a bar of 0.40 and 0.20 for predicting no change, though it beat that against devices"}}, "limits": "This is an ideal, clean and static contact to an undoped sheet, unlike a metal that is evaporated straight onto one. The free sheet's edges are moved rigidly, which leaves out the contact's screening of the gap and the mixing of their states. Barriers read from transistors can be far lower. Only pure Fe, Co and Ni have spin, and no charge density wave is looked for, though a contact's free top layer can relax into one. The sheet can shift one thin slab's work function by up to about 0.3 eV.", "caution": "Some of these results are doubtful; see the notes after them.", "definitions": "The electron barrier is the sheet's conduction edge less the Fermi level, and the hole barrier the Fermi level less its valence edge. The spacing is between the two facing planes of atoms. The work of separation parts the two without letting either relax.", "free_sheet": {"structure": "matlockite type", "lattice_A": [3.898, 3.898], "ionisation_energy_eV": 7.879, "electron_affinity_eV": 4.886}, "values": {"electron_barrier_eV": -0.279, "hole_barrier_eV": 3.273, "work_function_of_slab_underside_eV": 4.679, "vacuum_level_change_on_adding_sheet_eV": -0.045, "rigid_work_of_separation_J_per_m2": 0.255, "spacing_between_outer_planes_A": 3.308}, "cells": [{"contact_thickness": "9 planes", "contact_strains": [0.0256, -0.0131], "area_A2": 75.99, "weight": 0.5, "values": {"electron_barrier_eV": -0.296, "hole_barrier_eV": 3.289, "work_function_of_slab_underside_eV": 4.646, "vacuum_level_change_on_adding_sheet_eV": -0.029, "rigid_work_of_separation_J_per_m2": 0.254, "spacing_between_outer_planes_A": 3.304}, "largest_force_eV_per_A": 0.005, "structure_from_learned_potential": {"cell_A": [[3.898, 0.0, 0.0], [0.0, 19.492, 0.0], [0.0, 0.0, 30.623]], "symbols": ["Bi", "Br", "Bi", "O", "O", "Br", "Bi", "Br", "Bi", "O", "O", "Br", "Bi", "Br", "Bi", "O", "O", "Br", "Bi", "Br", "Bi", "O", "O", "Br", "Bi", "Br", "Bi", "O", "O", "Br", "Si", "Si", "Si", "Si", "Si", "Si", "Ni", "Ni", "Ni", "Ni", "Ni", "Ni", "Si", "Si", "Si", "Si", "Si", "Si", "Si", "Si", "Si", "Si", "Si", "Si", "Ni", "Ni", "Ni", "Ni", "Ni", "Ni", "Si", "Si", "Si", "Si", "Si", "Si", "Si", "Si", "Si", "Si", "Si", "Si", "Ni", "Ni", "Ni", "Ni", "Ni", "Ni", "Si", "Si", "Si", "Si", "Si", "Si"], "positions_A": [[0.103, 2.444, 22.021], [2.052, 4.396, 23.617], [2.05, 4.378, 19.513], [0.102, 4.394, 20.743], [2.052, 2.452, 20.755], [0.102, 2.442, 17.873], [0.103, 6.341, 22.008], [2.052, 8.29, 23.617], [2.049, 8.303, 19.519], [0.103, 8.291, 20.751], [2.052, 6.341, 20.741], [0.099, 6.351, 17.815], [0.103, 10.244, 22.023], [2.052, 12.189, 23.62], [2.05, 12.189, 19.516], [0.103, 12.192, 20.754], [2.052, 10.241, 20.758], [0.106, 10.232, 17.885], [0.103, 14.144, 22.013], [2.052, 16.086, 23.619], [2.049, 16.092, 19.511], [0.103, 16.089, 20.749], [2.052, 14.143, 20.747], [0.098, 14.14, 17.851], [0.103, 18.04, 22.015], [2.052, 19.989, 23.623], [2.05, 19.988, 19.514], [0.103, 19.991, 20.76], [2.052, 18.037, 20.753], [0.104, 18.059, 17.883], [1.953, 16.247, 14.656], [0.004, 13.009, 14.647], [1.952, 9.756, 14.652], [0.006, 6.501, 14.656], [1.949, 3.255, 14.661], [0.004, 0.006, 14.644], [1.955, 14.06, 13.897], [0.001, 10.823, 13.907], [1.955, 7.562, 13.918], [-0.0, 4.324, 13.909], [1.953, 1.066, 13.907], [0.002, 17.31, 13.899], [0.004, 15.129, 13.196], [1.95, 11.875, 13.191], [0.004, 8.635, 13.2], [1.949, 5.375, 13.192], [0.002, 2.137, 13.198], [1.951, 18.37, 13.196], [0.0, 17.326, 11.606], [1.949, 14.078, 11.606], [3.898, 10.829, 11.606], [1.949, 7.58, 11.606], [3.898, 4.332, 11.606], [1.949, 1.083, 11.606], [0.0, 15.161, 10.834], [1.949, 11.912, 10.834], [0.0, 8.663, 10.834], [1.949, 5.414, 10.834], [0.0, 2.166, 10.834], [1.949, 18.409, 10.834], [1.949, 16.244, 10.056], [0.0, 12.995, 10.056], [1.949, 9.746, 10.056], [0.0, 6.497, 10.056], [1.949, 3.249, 10.056], [0.0, 0.0, 10.056], [1.949, 18.409, 8.468], [3.898, 15.161, 8.468], [1.949, 11.912, 8.468], [3.898, 8.663, 8.468], [1.949, 5.414, 8.468], [0.0, 2.166, 8.468], [1.949, 16.244, 7.752], [0.0, 12.995, 7.752], [1.949, 9.746, 7.752], [0.0, 6.497, 7.752], [1.949, 3.249, 7.752], [0.0, 0.0, 7.752], [0.0, 17.326, 7.0], [1.949, 14.078, 7.0], [3.898, 10.829, 7.0], [1.949, 7.58, 7.0], [3.898, 4.332, 7.0], [1.949, 1.083, 7.0]]}, "structure_after_dft": {"cell_A": [[3.898, 0.0, 0.0], [0.0, 19.492, 0.0], [0.0, 0.0, 30.623]], "symbols": ["Bi", "Br", "Bi", "O", "O", "Br", "Bi", "Br", "Bi", "O", "O", "Br", "Bi", "Br", "Bi", "O", "O", "Br", "Bi", "Br", "Bi", "O", "O", "Br", "Bi", "Br", "Bi", "O", "O", "Br", "Si", "Si", "Si", "Si", "Si", "Si", "Ni", "Ni", "Ni", "Ni", "Ni", "Ni", "Si", "Si", "Si", "Si", "Si", "Si", "Si", "Si", "Si", "Si", "Si", "Si", "Ni", "Ni", "Ni", "Ni", "Ni", "Ni", "Si", "Si", "Si", "Si", "Si", "Si", "Si", "Si", "Si", "Si", "Si", "Si", "Ni", "Ni", "Ni", "Ni", "Ni", "Ni", "Si", "Si", "Si", "Si", "Si", "Si"], "positions_A": [[0.1, 2.436, 21.984], [2.049, 4.389, 23.57], [2.049, 4.379, 19.48], [0.099, 4.385, 20.725], [2.048, 2.44, 20.728], [0.096, 2.43, 17.871], [0.1, 6.334, 21.98], [2.049, 8.287, 23.57], [2.048, 8.293, 19.488], [0.1, 8.288, 20.733], [2.049, 6.334, 20.726], [0.101, 6.336, 17.889], [0.099, 10.238, 21.989], [2.048, 12.184, 23.573], [2.049, 12.187, 19.487], [0.099, 12.187, 20.73], [2.049, 10.239, 20.733], [0.099, 10.231, 17.894], [0.1, 14.14, 21.985], [2.049, 16.083, 23.574], [2.048, 16.087, 19.482], [0.1, 16.085, 20.733], [2.048, 14.136, 20.73], [0.098, 14.15, 17.881], [0.1, 18.036, 21.982], [2.049, 19.986, 23.574], [2.049, 19.984, 19.477], [0.099, 19.985, 20.731], [2.049, 18.035, 20.731], [0.102, 18.038, 17.899], [1.95, 16.277, 14.598], [-0.0, 13.03, 14.575], [1.95, 9.779, 14.578], [-0.0, 6.534, 14.567], [1.95, 3.289, 14.596], [-0.0, 0.041, 14.584], [1.95, 14.096, 13.888], [0.0, 10.852, 13.888], [1.949, 7.601, 13.894], [0.0, 4.357, 13.892], [1.949, 1.107, 13.894], [-0.0, 17.348, 13.888], [0.0, 15.164, 13.196], [1.949, 11.911, 13.187], [0.0, 8.667, 13.188], [1.949, 5.411, 13.187], [0.0, 2.17, 13.195], [1.949, 18.408, 13.196], [0.0, 17.326, 11.605], [1.949, 14.078, 11.605], [3.898, 10.829, 11.605], [1.949, 7.58, 11.605], [3.898, 4.332, 11.605], [1.949, 1.083, 11.605], [0.0, 15.161, 10.836], [1.949, 11.912, 10.836], [0.0, 8.663, 10.836], [1.949, 5.414, 10.836], [0.0, 2.166, 10.836], [1.949, 18.409, 10.836], [1.949, 16.244, 10.073], [0.0, 12.995, 10.073], [1.949, 9.746, 10.073], [0.0, 6.497, 10.073], [1.949, 3.249, 10.073], [0.0, 0.0, 10.073], [1.949, 18.409, 8.485], [3.898, 15.161, 8.485], [1.949, 11.912, 8.485], [3.898, 8.663, 8.485], [1.949, 5.414, 8.485], [0.0, 2.166, 8.485], [1.949, 16.244, 7.784], [0.0, 12.995, 7.784], [1.949, 9.746, 7.784], [0.0, 6.497, 7.784], [1.949, 3.249, 7.784], [0.0, 0.0, 7.784], [0.0, 17.326, 7.099], [1.949, 14.078, 7.099], [3.898, 10.829, 7.099], [1.949, 7.58, 7.099], [3.898, 4.332, 7.099], [1.949, 1.083, 7.099]]}}, {"contact_thickness": "12 planes", "contact_strains": [0.0256, -0.0131], "area_A2": 75.99, "weight": 0.5, "values": {"electron_barrier_eV": -0.262, "hole_barrier_eV": 3.256, "work_function_of_slab_underside_eV": 4.713, "vacuum_level_change_on_adding_sheet_eV": -0.061, "rigid_work_of_separation_J_per_m2": 0.255, "spacing_between_outer_planes_A": 3.311}, "largest_force_eV_per_A": 0.008, "structure_from_learned_potential": {"cell_A": [[3.898, 0.0, 0.0], [0.0, 19.492, 0.0], [0.0, 0.0, 33.722]], "symbols": ["Bi", "Br", "Bi", "O", "O", "Br", "Bi", "Br", "Bi", "O", "O", "Br", "Bi", "Br", "Bi", "O", "O", "Br", "Bi", "Br", "Bi", "O", "O", "Br", "Bi", "Br", "Bi", "O", "O", "Br", "Si", "Si", "Si", "Si", "Si", "Si", "Ni", "Ni", "Ni", "Ni", "Ni", "Ni", "Si", "Si", "Si", "Si", "Si", "Si", "Si", "Si", "Si", "Si", "Si", "Si", "Ni", "Ni", "Ni", "Ni", "Ni", "Ni", "Si", "Si", "Si", "Si", "Si", "Si", "Si", "Si", "Si", "Si", "Si", "Si", "Ni", "Ni", "Ni", "Ni", "Ni", "Ni", "Si", "Si", "Si", "Si", "Si", "Si", "Si", "Si", "Si", "Si", "Si", "Si", "Ni", "Ni", "Ni", "Ni", "Ni", "Ni", "Si", "Si", "Si", "Si", "Si", "Si"], "positions_A": [[0.136, 0.306, 25.107], [2.084, 2.253, 26.714], [2.082, 2.268, 22.615], [0.135, 2.254, 23.846], [2.084, 0.304, 23.838], [0.128, 0.297, 20.914], [0.136, 4.209, 25.118], [2.084, 6.153, 26.72], [2.083, 6.157, 22.612], [0.135, 6.157, 23.855], [2.085, 4.203, 23.854], [0.14, 4.202, 20.99], [0.136, 8.11, 25.114], [2.084, 10.052, 26.718], [2.082, 10.049, 22.607], [0.135, 10.053, 23.846], [2.084, 8.109, 23.849], [0.125, 8.109, 20.962], [0.135, 12.001, 25.111], [2.084, 13.953, 26.722], [2.082, 13.953, 22.615], [0.136, 13.953, 23.859], [2.084, 12.0, 23.849], [0.136, 12.023, 20.963], [0.136, 15.898, 25.122], [2.084, 17.854, 26.716], [2.083, 17.836, 22.614], [0.135, 17.849, 23.843], [2.084, 15.905, 23.857], [0.133, 15.881, 20.975], [1.95, 16.262, 17.745], [0.008, 13.005, 17.735], [1.953, 9.759, 17.744], [0.005, 6.519, 17.729], [1.952, 3.263, 17.736], [0.007, 0.017, 17.737], [1.958, 14.071, 16.995], [0.003, 10.82, 16.981], [1.955, 7.571, 16.978], [0.001, 4.33, 16.984], [1.957, 1.072, 16.991], [0.0, 17.332, 16.992], [0.006, 15.142, 16.282], [1.952, 11.881, 16.28], [0.004, 8.639, 16.28], [1.95, 5.385, 16.279], [0.005, 2.145, 16.283], [1.949, 18.379, 16.273], [0.0, 17.326, 14.697], [1.949, 14.078, 14.697], [3.898, 10.829, 14.697], [1.949, 7.58, 14.697], [3.898, 4.332, 14.697], [1.949, 1.083, 14.697], [0.0, 15.161, 13.91], [1.949, 11.912, 13.91], [0.0, 8.663, 13.91], [1.949, 5.414, 13.91], [0.0, 2.166, 13.91], [1.949, 18.409, 13.91], [1.949, 16.244, 13.16], [0.0, 12.995, 13.16], [1.949, 9.746, 13.16], [0.0, 6.497, 13.16], [1.949, 3.249, 13.16], [0.0, 0.0, 13.16], [1.949, 18.409, 11.588], [3.898, 15.161, 11.588], [1.949, 11.912, 11.588], [3.898, 8.663, 11.588], [1.949, 5.414, 11.588], [0.0, 2.166, 11.588], [1.949, 16.244, 10.841], [0.0, 12.995, 10.841], [1.949, 9.746, 10.841], [0.0, 6.497, 10.841], [1.949, 3.249, 10.841], [0.0, 0.0, 10.841], [0.0, 17.326, 10.051], [1.949, 14.078, 10.051], [3.898, 10.829, 10.051], [1.949, 7.58, 10.051], [3.898, 4.332, 10.051], [1.949, 1.083, 10.051], [0.0, 0.0, 8.469], [1.949, 16.244, 8.469], [0.0, 12.995, 8.469], [1.949, 9.746, 8.469], [0.0, 6.497, 8.469], [1.949, 3.249, 8.469], [0.0, 17.326, 7.757], [1.949, 14.078, 7.757], [3.898, 10.829, 7.757], [1.949, 7.58, 7.757], [3.898, 4.332, 7.757], [1.949, 1.083, 7.757], [1.949, 18.409, 7.0], [3.898, 15.161, 7.0], [1.949, 11.912, 7.0], [3.898, 8.663, 7.0], [1.949, 5.414, 7.0], [0.0, 2.166, 7.0]]}, "structure_after_dft": {"cell_A": [[3.898, 0.0, 0.0], [0.0, 19.492, 0.0], [0.0, 0.0, 33.722]], "symbols": ["Bi", "Br", "Bi", "O", "O", "Br", "Bi", "Br", "Bi", "O", "O", "Br", "Bi", "Br", "Bi", "O", "O", "Br", "Bi", "Br", "Bi", "O", "O", "Br", "Bi", "Br", "Bi", "O", "O", "Br", "Si", "Si", "Si", "Si", "Si", "Si", "Ni", "Ni", "Ni", "Ni", "Ni", "Ni", "Si", "Si", "Si", "Si", "Si", "Si", "Si", "Si", "Si", "Si", "Si", "Si", "Ni", "Ni", "Ni", "Ni", "Ni", "Ni", "Si", "Si", "Si", "Si", "Si", "Si", "Si", "Si", "Si", "Si", "Si", "Si", "Ni", "Ni", "Ni", "Ni", "Ni", "Ni", "Si", "Si", "Si", "Si", "Si", "Si", "Si", "Si", "Si", "Si", "Si", "Si", "Ni", "Ni", "Ni", "Ni", "Ni", "Ni", "Si", "Si", "Si", "Si", "Si", "Si"], "positions_A": [[0.134, 0.308, 25.085], [2.083, 2.256, 26.674], [2.082, 2.265, 22.59], [0.134, 2.259, 23.837], [2.083, 0.306, 23.83], [0.135, 0.311, 20.994], [0.134, 4.212, 25.09], [2.083, 6.154, 26.678], [2.083, 6.16, 22.584], [0.133, 6.159, 23.834], [2.083, 4.21, 23.836], [0.135, 4.211, 21.001], [0.134, 8.109, 25.088], [2.083, 10.053, 26.678], [2.083, 10.051, 22.581], [0.134, 10.053, 23.836], [2.082, 8.106, 23.834], [0.13, 8.118, 20.98], [0.134, 12.001, 25.084], [2.083, 13.957, 26.678], [2.083, 13.953, 22.584], [0.134, 13.954, 23.836], [2.084, 12.003, 23.834], [0.138, 12.001, 21.0], [0.134, 15.897, 25.09], [2.083, 17.852, 26.674], [2.084, 17.844, 22.588], [0.134, 17.848, 23.83], [2.083, 15.902, 23.834], [0.13, 15.885, 20.982], [1.95, 16.298, 17.685], [-0.001, 13.051, 17.676], [1.95, 9.798, 17.701], [-0.001, 6.549, 17.679], [1.95, 3.294, 17.68], [-0.001, 0.05, 17.66], [1.949, 14.118, 16.978], [-0.0, 10.869, 16.973], [1.949, 7.617, 16.973], [-0.0, 4.369, 16.971], [1.949, 1.118, 16.974], [-0.0, 17.368, 16.975], [0.0, 15.179, 16.283], [1.949, 11.922, 16.286], [0.0, 8.68, 16.289], [1.949, 5.427, 16.283], [0.0, 2.184, 16.28], [1.949, 18.42, 16.275], [0.0, 17.326, 14.694], [1.949, 14.078, 14.694], [3.898, 10.829, 14.694], [1.949, 7.58, 14.694], [3.898, 4.332, 14.694], [1.949, 1.083, 14.694], [0.0, 15.161, 13.922], [1.949, 11.912, 13.922], [0.0, 8.663, 13.922], [1.949, 5.414, 13.922], [0.0, 2.166, 13.922], [1.949, 18.409, 13.922], [1.949, 16.244, 13.15], [0.0, 12.995, 13.15], [1.949, 9.746, 13.15], [0.0, 6.497, 13.15], [1.949, 3.249, 13.15], [0.0, 0.0, 13.15], [1.949, 18.409, 11.601], [3.898, 15.161, 11.601], [1.949, 11.912, 11.601], [3.898, 8.663, 11.601], [1.949, 5.414, 11.601], [0.0, 2.166, 11.601], [1.949, 16.244, 10.826], [0.0, 12.995, 10.826], [1.949, 9.746, 10.826], [0.0, 6.497, 10.826], [1.949, 3.249, 10.826], [0.0, 0.0, 10.826], [0.0, 17.326, 10.058], [1.949, 14.078, 10.058], [3.898, 10.829, 10.058], [1.949, 7.58, 10.058], [3.898, 4.332, 10.058], [1.949, 1.083, 10.058], [0.0, 0.0, 8.469], [1.949, 16.244, 8.469], [0.0, 12.995, 8.469], [1.949, 9.746, 8.469], [0.0, 6.497, 8.469], [1.949, 3.249, 8.469], [0.0, 17.326, 7.776], [1.949, 14.078, 7.776], [3.898, 10.829, 7.776], [1.949, 7.58, 7.776], [3.898, 4.332, 7.776], [1.949, 1.083, 7.776], [1.949, 18.409, 7.076], [3.898, 15.161, 7.076], [1.949, 11.912, 7.076], [3.898, 8.663, 7.076], [1.949, 5.414, 7.076], [0.0, 2.166, 7.076]]}}], "notes_on_the_results": {"notes": ["in the slab's own method the sheet's conduction edge lies at −0.10 eV from the Fermi level, so with 0.1 eV of smearing electrons enter that band and hold the Fermi level there; the electron barrier uses HSE06's edge with its spin–orbit shift, which lies at −0.18 eV from that one", "a negative electron barrier means that there is none, and its size is overstated, by up to 0.18 eV, since in the slab's own method, which has no spin–orbit coupling, that band begins to fill so much later"]}, "run_times": ["starting structure from the learned potential PET-MAD, 2 runs (84 to 102 atoms): 36 to 37 s each on 16 vCPUs (AMD EPYC).", "r²SCAN+rVV10 relaxation in our DFT code (84 atoms): 541 s on 16 vCPUs (AMD EPYC).", "r²SCAN+rVV10 single point in our DFT code, 2 runs (84 to 102 atoms): 171 to 190 s each on 60 vCPUs (Intel Xeon).", "r²SCAN+rVV10 single points on the whole and its two parts in our DFT code (84 atoms): 224 s on 16 vCPUs (AMD EPYC).", "r²SCAN+rVV10 relaxation in our DFT code (102 atoms): 314 s on 60 vCPUs (AMD EPYC).", "r²SCAN+rVV10 single points on the whole and its two parts in our DFT code (102 atoms): 285 s on 60 vCPUs (Intel Xeon).", "HSE06 run on the free sheet of BiOBr for its spin–orbit shifts, without the coupling, started from r²SCAN, in our DFT code (6 atoms): 557 s on 16 vCPUs (Intel Xeon).", "HSE06 run on the free sheet of BiOBr for its spin–orbit shifts, with the coupling, started from r²SCAN, in our DFT code (6 atoms): 3,389 s on 16 vCPUs (Intel Xeon)."]}